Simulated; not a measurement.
{"formula": "Ba3Au2", "space_group": "P-3m1", "property": "electric field gradients and quadrupole couplings", "method": {"name": "r²SCAN", "program": "dft", "known_error": "These runs use's own PAW data, which differ from the ground state's."}, "notes": ["The gradients are for atoms at rest. Vzz is the tensor's principal value of largest size. A coupling is the size of eQVzz/h, for the isotope's tabulated quadrupole moment Q (Stone, IAEA, INDC(NDS)-0833, 2021). A site's number counts its element's sites in the structure's order.", "Spin–orbit coupling is left out, which can move the gradients at and beside Au. In our tests it moved some heavy elements' by next to nothing, and Bi's in Bi₂Se₃ by over half."], "caution": "Some of these results are doubtful; see the notes after them.", "structure": {"cell": {"a": 5.618, "c": 6.914}, "sites": [["Ba", "1a", 0, 0, 0], ["Ba", "2d", "1/3", "2/3", 0.3244], ["Au", "2d", "1/3", "2/3", 0.8171]], "relaxed_in": "r²SCAN", "starting_structure": "a calculated one from the Alexandria database"}, "values": {"sites": {"Ba1": {"Vzz_1e21_V_per_m2": 5.96, "asymmetry": 0.0, "isotope": "137Ba", "quadrupole_coupling_size_MHz": 34.0, "highest_NQR_line_MHz": 17.0}, "Ba2": {"Vzz_1e21_V_per_m2": -2.28, "asymmetry": 0.0, "isotope": "137Ba", "quadrupole_coupling_size_MHz": 13.0, "highest_NQR_line_MHz": 6.5}, "Au": {"Vzz_1e21_V_per_m2": -0.97, "asymmetry": 0.0, "Vzz_axis": "along c (towards a neighbouring Ba)", "isotope": "197Au", "quadrupole_coupling_size_MHz": 12.9, "highest_NQR_line_MHz": 6.43}}}, "ground_state": {"method": "r²SCAN", "program": "dft", "energy_above_hull_meV_per_atom": 13, "magnetic_order": "none"}, "notes_on_the_results": {"notes": ["At Au, a coarser mesh of k-points changes the gradient by 8%.", "By Löwdin's projections in the DFT code, Au's d orbitals hold 9.70 electrons, and dxy + dx²−y² − (dxz + dyz)/2 − dz² is 0.00, with z along the axis of Vzz. These counts move charge from anions to cations, so they compare only between sites with like neighbours, and to about 0.03 electron. A positive imbalance makes Vzz more positive, but uneven p orbitals, which aren't counted, often outweigh it.", "The gradient at Au is less sure than the known error says. Those of linear gold(I) were 11 to 38% too small, and those of square-planar gold(III) up to 1.9 mm/s off, most of all where the measured one is near zero.", "At Ba1 and Ba2, a coarser mesh of k-points may change the gradient by up to a quarter, or by 0.04 × 10²¹ V/m² where it is small.", "The remaining notes are on the crystal's structure and ground state.", "The crystal lies 13 meV per atom above another structure of this formula, one from the Materials Project in space group R-3."]}, "run_times": {"this_property": ["r²SCAN single point with electric field gradients (5 atoms, 2,304 k-points): 43 s on 4 vCPUs (Intel Xeon).", "r²SCAN single point with electric field gradients on a coarser k-mesh as a check (5 atoms, 1,152 k-points): 45 s on 4 vCPUs (Intel Xeon).", "r²SCAN single point (5 atoms, 525 k-points): 20 s on 4 vCPUs (Intel Xeon).", "Together these used 7.2 vCPU-minutes."]}}